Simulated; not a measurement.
{"formula": "MnGa2Se4", "space_group": "I-42m", "property": "electronic permittivity and Born charges", "method": {"name": "HSE06 perturbation theory, with the ions held, on the structure from r²SCAN, in its magnetic order", "program": "dft", "known_error": "In our tests of HSE06 on 15 magnetic insulators, beside four in which it gave no value or didn't finish, the electronic permittivity was typically 6% from the measured one, and no crystal's mean error was much over 10%, except in two compounds of Eu, whose values were 20 and 51% too high."}, "notes": ["The structure's stability wasn't tested in HSE06.", "The remaining notes are on the crystal's structure and ground state.", "A real form can lie above another if it is made at high pressure or temperature. DFT can also misrank two forms, as r²SCAN puts rutile above anatase, and hcp Co above bcc.", "r²SCAN can choose the wrong magnetic order, or give one to a crystal that really has none."], "caution": "Some of these results are doubtful; see the notes after them.", "values": {"electronic_permittivity": null, "refractive_index": null, "principal_refractive_indices": null, "birefringence": null, "reflectance_below_the_gap": null, "electronic_polarisability_Å3_per_formula_unit": null, "electronic_permittivity_tensor": null, "born_charges_e": null}, "structure": {"cell": {"a": 5.469, "c": 11.677}, "sites": [["Mn", "2a", 0, 0, 0], ["Ga", "4d", 0, 0.5, 0.25], ["Se", "8i", 0.232, 0.232, 0.3755]], "relaxed_in": "r²SCAN", "starting_structure": "a calculated one from the Materials Project"}, "ground_state": {"method": "r²SCAN", "program": "dft", "energy_above_hull_meV_per_atom": 12, "magnetic_order": "antiferromagnetic"}, "notes_on_the_results": {"notes": ["The numbers that follow are only as calculated, and are too unsure to count as results. The response to a field didn't converge with the k-points of our usual mesh, and a run on a finer one gave no result.", "Electronic permittivity ε∞, with the ions held: 6.22 in the plane of a and b and 5.97 along c, with a mean of 6.13. Well below the gap and above the vibrations, the mean gives a refractive index of 2.477, and the birefringence is 0.050, with the lower index for a field along c.", "Born charges in e, as means over directions: Mn +1.93 (principal values +1.61, +1.61 and +2.59), Ga +2.64 (principal values +2.12, +2.90 and +2.90), Se −1.80 (principal values −2.51, −1.99 and −0.91).", "Where the gap without exact exchange is narrow or closed, as it is here, HSE06's electronic permittivity can be far off.", "The remaining notes are on the crystal's structure and ground state.", "The crystal lies 12 meV per atom above another structure of this formula, a measured one (COD 7222755) in space group I-4.", "Without a U, the gap in r²SCAN of a compound with moments on an open d shell can be several times too narrow."]}, "run_times": {"this_property": ["HSE06 single point (14 atoms, 32 k-points, spin-polarised): 34 s on 16 vCPUs (AMD EPYC).", "HSE06 DFPT permittivity and Born charges with their ground state (14 atoms, 32 k-points, spin-polarised): 17 min on 32 vCPUs (AMD EPYC).", "PBEsol+U single point, 2 runs (14 atoms, spin-polarised): 14 s (32 k-points) and 34 s (128 k-points) on 4 vCPUs (Intel Xeon 6975P-C).", "PBEsol+U single point with band energies, 2 runs (14 atoms, 128 k-points, spin-polarised): 76 s (bands at 55 k-points) and 94 s (bands at 23 k-points) on 4 vCPUs (Intel Xeon).", "HSE06 DFPT permittivity and Born charges with their ground state, out of memory (14 atoms, 147 k-points, spin-polarised): 27 min on 32 vCPUs (AMD EPYC).", "Together these used 24 vCPU-hours."]}}